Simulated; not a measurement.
{"formula": "Na2Pa2ZrSe6", "space_group": "C2/m", "property": "orbital make-up of the electronic states", "method": {"name": "r²SCAN+rVV10, with Löwdin's projections of the states", "program": "our DFT code", "known_error": "In our tests on 61 crystals, our DFT code and VASP agreed within 0.05 eV on a centre and 1 point on a share nine times in ten, but another choice of orbitals often changes a share by 10 to 60% of itself, and typically moves a centre by 0.1 eV, or by 0.3 for an early metal's d and 0.7 for a metal's p."}, "notes": ["Our DFT code projects the states on free atoms' orbitals, made orthogonal by Löwdin's method, and our own script averages over energy, so counts and shares are approximate.", "A shell's centre is the mean energy of the middle 80% of its filled states, over all its element's atoms, and its marks are the means around their 10% and 90% points. Its count includes its share of the bonds, so a formally empty shell has one too.", "Energies are from the Fermi level, and states are counted down to −12 eV, or −17 for Pa 6d, Zr 4d and Se 4p. A shell may have gaps between its marks, so its centre is a mean and needn't be a level. Weight in a distant band can pull a mark far out, and the centre too.", "In reality the 5f states of Pa are much changed by spin–orbit coupling and by correlation, which are left out, so their figures are only a rough guide.", "Densities of states are of both spins, and are converged to about 5%, except beside narrow peaks and in dips. Those at the Fermi level are averaged over about 0.1 eV, so beside a steep edge they take in its tail.", "The rest of the states lies in shells that aren't named, such as most elements' outer s, or in no orbital, as between the atoms. Most metals' empty p shells aren't projected on, so their neighbours' counts and shares take in part of that weight.", "The d shell of Pa is wide enough to take in part of the neighbours' states, so its weight in the filled states and at the Fermi level can be too high.", "These states are calculated without spin–orbit coupling, which would split Se 4p.", "The remaining notes are on the crystal's structure and ground state.", "Few compounds of Pa have been made, so a missing competing phase is likelier than usual.", "A partly filled 5f shell has several states in r²SCAN, and a calculation can end in one that is up to 0.1 eV per atom above the lowest, with another gap and another ranking of the magnetic orders.", "r²SCAN puts the filled 5f levels of protactinium too high and the empty ones too low, which can close a gap.", "r²SCAN+rVV10 can give a metal moments that are too large, or that the real one lacks, and can choose the wrong order."], "caution": "The crystal's structure or ground state is in some doubt; see the notes after the results.", "values": {"filled_shells": {"Pa 6d": {"electrons_per_atom": 2.6, "centre_eV": null, "lower_mark_eV": null, "upper_mark_eV": -1.3}, "Pa 5f": {"electrons_per_atom": 1.8, "centre_eV": -1.29, "lower_mark_eV": -3.6, "upper_mark_eV": -0.1}, "Zr 4d": {"electrons_per_atom": 2.8, "centre_eV": -2.92, "lower_mark_eV": null, "upper_mark_eV": -0.2}, "Se 4p": {"electrons_per_atom": 4.5, "centre_eV": -3.65, "lower_mark_eV": -4.9, "upper_mark_eV": -2.6}}, "states_at_the_fermi_level_per_eV_per_atom": 0.54, "mean_states_per_eV_per_atom_in_ranges_from_the_fermi_level": {"−1.5 to 0 eV": 0.24, "−0.3 to 0 eV": 0.51, "0 to 0.3 eV": 0.49, "0 to 1.5 eV": 1.46}, "shares_at_the_fermi_level_percent": {"Pa 5f": 66, "Zr 4d": 15, "Pa 6d": 12, "Se 4p": 4, "the rest": 3}, "states_at_the_fermi_level_per_eV_per_atom_of_its_element": {"Pa 6d": 0.36, "Pa 5f": 1.95, "Zr 4d": 0.88, "Se 4p": 0.044}}, "structure": {"cell": {"a": 6.964, "b": 11.827, "c": 7.415, "beta": 107.63}, "sites": [["Na", "4g", 0, 0.171, 0], ["Pa", "4h", 0, 0.3399, 0.5], ["Zr", "2c", 0, 0, 0.5], ["Se", "4i", 0.2381, 0, 0.2588], ["Se", "8j", 0.238, 0.1625, 0.7313]], "relaxed_in": "r²SCAN+rVV10", "starting_structure": "a calculated one from the Alexandria database"}, "ground_state": {"method": "r²SCAN+rVV10", "program": "our DFT code", "energy_above_hull_meV_per_atom": 68, "magnetic_order": "antiferromagnetic", "kind_of_order_is_decided_in_this_method": false}, "notes_on_the_results": {"notes": ["Part of Pa 6d lies far down, among the s bands, which pull its lower mark down to −13.4 eV, and can pull its centre too, which comes out at −4.85 eV, so neither is given as a value.", "Part of Zr 4d lies far down, among the s bands, which pull its lower mark down to −7.8 eV, so that isn't given as a value.", "Within 1.5 eV of the Fermi level the density of states, per eV and atom and averaged over about 0.1 eV, is highest (2.85) at +1.30 eV. Unaveraged, it is under 0.002, as in a gap or a very light band, from about −2.12 to −0.62 eV.", "The remaining notes are on the crystal's structure and ground state.", "The ground state's moments on protactinium are the spins alone, without the orbital moments that spin–orbit coupling brings. The real moments on protactinium, and their order, may be quite different, or they may vanish.", "The magnetic order is undecided, since the lowest states are too close to rank with confidence."]}, "run_times": {"this_property": ["Our DFT code, r²SCAN+rVV10 single point with density of states (22 atoms, 108 k-points, 605-point k-mesh for the density of states, spin-polarised): 5.5 min on 16 vCPUs (Intel Xeon)."]}}